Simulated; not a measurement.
{"formula": "Y3Rh2Sn4", "space_group": "C2/m", "property": "relaxed structure and formation energy", "method": {"name": "r²SCAN", "program": "dft", "known_error": "On alloys and other crystals with few anions or none in our tests, it missed measured formation enthalpies by 0.05 eV per atom and volumes by 1.5% on average. Its competing phases and elements may have used any of our builds. Put on one zero, their energies agreed within 0.13 meV per atom in nine of ten, but about one magnetic run in fifty ended in another state."}, "notes": ["The values with spin–orbit coupling rest on a further run, with no atom moved. All the others leave it out.", "The hull is built from a list of measured and predicted phases of these elements, in the same method. Most of those were relaxed by a learned potential and then loosely by DFT, which in a few left the potential's cell as it was.", "In our tests the cohesive energies of 22 transition metals missed by 0.4 eV per atom on average, and a compound carries its elements' errors in proportion.", "The states at the Fermi level are averaged over about 0.1 eV.", "A label such as Y1 counts that element's sites, in the structure's order.", "The formation energy is relative to hcp Y (ferromagnetic in r²SCAN, unlike the real metal; the moments lower that metal by about 40 meV per Y atom), fcc Rh and grey Sn.", "Our list of phases has no other structure of this formula, so none was compared.", "r²SCAN puts grey tin, the reference for Sn, about 0.1 eV per atom too far below white tin, the metal (against the real difference in Mehl et al., arXiv:2010.07168). So a metal's formation energy can be about 0.1 eV too high for each Sn atom, as our fit to measured intermetallics also finds, with a wide scatter. That changes its energy above the hull only where elemental Sn is a competing phase."], "values": {"formation_energy_eV_per_atom": -0.812, "energy_above_hull_meV_per_atom": 37, "cohesive_energy_eV_per_atom": 4.84, "band_gap_eV": 0.0, "states_at_fermi_level_per_eV_per_atom": 0.54, "unenhanced_sommerfeld_coefficient_mJ_per_K2_per_mol_of_atoms": 1.28, "density_g_per_cm3": 7.43, "volume_Å3_per_atom": 23.51, "magnetic_order": "none", "formation_energy_with_spin_orbit_eV_per_atom": -0.812, "band_gap_with_spin_orbit_eV": 0.0, "states_at_fermi_level_with_spin_orbit_per_eV_per_atom": 0.54, "dimensions_of_bonding": 3, "is_polar": false, "nearest_neighbours_Å": {"Rh–Sn": 2.61, "Y–Rh": 2.95, "Y–Sn": 3.14}, "neighbours": {"Y1": "8 Sn (4 at 3.14, 2 at 3.22 and 2 at 3.64 Å)", "Y2": "4 Rh (1 at 2.95, 2 at 3.14 and 1 at 3.60 Å), 8 Sn at 3.23 to 3.47 Å and 1 Y at 3.68 Å", "Rh": "4 Sn (2 at 2.61, 1 at 2.65 and 1 at 2.68 Å), 4 Y (1 at 2.95, 2 at 3.14 and 1 at 3.60 Å) and 2 Rh at 3.08 Å", "Sn1": "3 Rh (2 at 2.61 and 1 at 2.68 Å), 1 Sn at 3.07 Å and 6 Y at 3.22 to 3.47 Å", "Sn2": "1 Rh at 2.65 Å, 2 Sn at 2.99 Å and 6 Y (5 at 3.14 to 3.24 and 1 at 3.64 Å)"}, "lowest_mixture_of_other_formulas": [{"formula": "Y2Rh3Sn5", "space_group": "Cmc2_1", "share_of_atoms": 0.37, "formation_energy_eV_per_atom": -0.755, "structure_is_from": "the Materials Project"}, {"formula": "YRhSn", "space_group": "P-62m", "share_of_atoms": 0.333, "formation_energy_eV_per_atom": -0.951, "structure_is_from": "the Materials Project"}, {"formula": "YSn", "space_group": "Cmcm", "share_of_atoms": 0.296, "formation_energy_eV_per_atom": -0.853, "structure_is_by_analogy": true}], "energy_above_that_mixture_meV_per_atom": 37}, "structure": {"cell": {"a": 11.352, "b": 4.528, "c": 8.661, "beta": 108.08}, "sites": [["Y", "2a", 0, 0, 0], ["Y", "4i", 0.3659, 0, 0.3146], ["Rh", "4i", 0.3049, 0, 0.6213], ["Sn", "4i", 0.0833, 0, 0.3906], ["Sn", "4i", 0.2982, 0, 0.9243]], "relaxed_in": "r²SCAN", "before_relaxation": {"source": "a guess, made by putting other elements into a structure that a learned potential had relaxed, and scaling its cell", "space_group": "C2/m", "cell": {"a": 11.677, "b": 4.464, "c": 8.651, "beta": 109.41}, "sites": [["Y", "2a", 0, 0, 0], ["Y", "4i", 0.384, 0, 0.31], ["Rh", "4i", 0.3049, 0, 0.6333], ["Sn", "4i", 0.1033, 0, 0.3941], ["Sn", "4i", 0.2853, 0, 0.9227]]}}, "notes_on_the_results": {"notes": ["DFT reaches this structure both by itself and after a learned potential has taken the relaxation's first steps. No distortion of lower symmetry was looked for, except any that an order of spins or orbitals brings, so the crystal may be unstable against one.", "No lower state came from starting with parallel or opposed spins."]}, "run_times": {"relaxation_and_ground_state": ["The learned potential PET-MAD, first guess at the structure, which DFT may not use (9 atoms): 19 s on 4 vCPUs (AMD EPYC).", "r²SCAN single point, 5 runs (9 atoms): from 13 s (180 k-points, light settings) to 29 s (50 k-points, spin-polarised) on 4 vCPUs (Intel Xeon), summing to 99 s.", "r²SCAN single point, 9 runs: from 12 s (9 atoms, 180 k-points, spin-polarised, light settings) to 42 s (18 atoms, 96 k-points, spin-polarised, light settings) on 16 vCPUs (Intel Xeon), summing to 3.3 min.", "r²SCAN relaxation, 2 runs (9 atoms): 9 s (72 k-points, 6 steps) and 15 s (192 k-points, 5 steps) on 16 vCPUs (Intel Xeon).", "r²SCAN single point with band energies (9 atoms, 240 k-points, bands at 264 k-points): 16 s on 16 vCPUs (Intel Xeon).", "r²SCAN single point with density of states (9 atoms, 108 k-points, 864-point k-mesh for the density of states): 13 s on 16 vCPUs (Intel Xeon).", "r²SCAN+SOC single point with density of states (9 atoms, 108 k-points, 864-point k-mesh for the density of states): 68 s on 16 vCPUs (Intel Xeon).", "Together these used 93 vCPU-minutes."]}}